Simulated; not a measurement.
{"title": "On amorphous Al₂O₃ with 7.2 F per nm², one Al atom takes 1 Cl in exchange for the surface's halide", "sort": "ligand exchange", "process": "A model of a step in thermal atomic layer etching. Materials and reagents are varied systematically, so this pair needn't be a known or workable etch.", "surface": "amorphous Al₂O₃ with 7.2 F per nm². The reacting atom is one of the top Al atoms, chosen for its bonds to F. It starts with 2 O and 2 F as neighbours, of which 1 F is terminal.", "notation": "Each energy is that of its equation's right side less the left, so it's negative where energy is released. What isn't in square brackets is a gas.", "series": [{"series": "On fluorides and fluorinated surfaces, a metal atom takes 1 Cl in exchange for the surface's halide", "what_changes": "the surface", "here": "amorphous Al₂O₃ with 7.2 F per nm²"}, {"series": "On surfaces of Al₂O₃ that end in a halide, a metal atom takes 1 Cl in exchange for the surface's halide", "what_changes": "the face or the site", "here": "amorphous Al₂O₃ with 7.2 F per nm²"}, {"series": "On amorphous Al₂O₃ with 7.2 F per nm², one Al atom takes 1 of an anionic ligand in exchange for the surface's halide", "what_changes": "the ligand", "here": "Cl"}, {"series": "On amorphous Al₂O₃ with 7.2 F per nm², one Al atom takes one Cl after another", "what_changes": "their number", "here": 1}], "method": {"slab": "The slab was cut from a glass that the learned potential PET-MAD-S 1.6 quenched from the melt, and that r²SCAN+rVV10 relaxed to zero stress. Its lower part is held, and carries three split water molecules. That potential placed the water, and annealed the slab, and r²SCAN+rVV10 then chose among several forms. The top's F atoms took the places of the hydroxyls from four split water molecules. A search with that potential then led to a lower form of its top, which DFT confirmed and relaxed. For this record DFT relaxed all but the 52 held atoms of the slab's 103 (Al₃₆H₆O₅₃F₈), in a periodic cell of 10.36 by 10.70 Å at 90° (1.11 nm²) that is 30 Å high.", "dft": "Plane-wave PAW DFT in our DFT code, with a cutoff of 570 eV (around which the plane waves fade out), the Γ point alone, Gaussian smearing of 0.02 eV and a dipole correction. Each gas is one molecule in a box, at the same cutoff. Structures were converged on r²SCAN+rVV10's own forces, to 0.03 eV/Å unless a doubt says otherwise, by our optimiser, in which a learned potential only chooses the next point. Each energy is then a single point with a search for lower electronic states, magnetic ones included. The values in HSE06-D3(BJ), rev-vdW-DF2, RPBE and ωB97M-V are such single points on r²SCAN+rVV10's structures, and not those methods' own minima or saddles. RPBE has no dispersion term, so can put a state that dispersion binds, as it does a large adsorbed molecule, far too high.", "search": "Each changed surface was searched with the potential PET-MAD-S 1.6, learned from r²SCAN without spin, with D3(BJ) added, in 144 to 576 relaxations from random starts, short hot dynamics, ligands placed anew and hops of anions. Only forms in which every ligand is whole and bonded to the reacting atom, and no other metal atom has moved by over 1.6 Å, were counted. Those counts include a deeper search, from new starts and with more moves of anions, for the surface without its Al atom and 3 F. Molecules' shapes and spins were searched with the learned potential OrbMol-v2. DFT relaxed the lowest one or few of each, and its own lowest is given. A lower form may exist."}, "known_errors": ["This sort missed our check against the temperatures at which chlorosilanes and TiCl₄ begin to etch fluoride powders, which tests only an order. Over 17 cases, the energy of an atom's whole removal from one flat face in r²SCAN+rVV10 put 28 of 38 like pairs (74%) in the measured order, where the mark was 75% and chance gives 50%. Those cases rest on seven slabs, and no other ligand or sort of surface was tested.", "A search with twice the effort and another seed led DFT to a form of one of the changed surfaces over 0.1 eV lower in 11 of 46 repeated cases (by up to 1.33 eV). Those repeats were made without any deeper search. On halides, slabs with 1.5 to 2.1 times the atoms changed 12 cases' energies by 0.076 eV on average (2.1% of their mean size), and by at most 0.22. VASP, on the same structures and where it found the same total moments, changed 26 cases' energies by 0.035 eV on average (1.3% of their mean size), and by at most 0.18. A finer k-mesh changed 24 cases' energies by 0.007 eV on average (0.2% of their mean size), and by at most 0.08.", "With two or more ligands on the atom, one search alone can miss a far lower form. ", "Molecules and crystals passed our check of the changes between like cases, against measured or tabulated enthalpies, which include the vibrations that these energies lack. r²SCAN+rVV10's mean errors, with their shares of the enthalpies' mean size, were 0.17 eV (5%) for 19 sublimations of halides, 0.10 eV (9%) for 13 gaseous dimers and adducts, 0.31 eV (33%) for 9 gas reactions that each exchange two to four F for Cl (half of it from InF₃ alone) and 0.33 eV (35%) for 4 reactions that form gaseous acetylacetonates. In the first two groups its values mostly lie above the enthalpies. On r²SCAN+rVV10's structures the four shares were 4, 8, 50 and 52% in HSE06-D3(BJ); 11, 10, 39 and 46% in rev-vdW-DF2; 43, 42, 41 and 53% in RPBE; 4, 5, 35 and 24% in ωB97M-V.", "Energies are electronic ones, extrapolated to no smearing, with no zero-point, thermal or entropy terms and no spin–orbit coupling. They hold for this slab and coverage, and the slab's size wasn't varied for this case.", "These are differences between minima. No barrier was calculated, nor any decomposition of the ligands, and each gas is the one written molecule, though some would condense or form larger ones."], "doubts": ["This is one patch of 1.1 nm² of one glass, whose sites differ from each other and from other patches'."], "values": [{"quantity": "energy to take up the last ligand from its acid", "definition": "[the starting surface] + HCl → [the surface with 1 Cl on its Al atom and 1 F fewer] + HF", "eV": {"r²SCAN+rVV10": 0.24, "HSE06-D3(BJ)": 0.12, "rev-vdW-DF2": 0.24, "RPBE": 0.29, "ωB97M-V": 0.21}, "agreement": "The 4 methods with dispersion agree on the sign, and span 0.12 eV, or 50% of r²SCAN+rVV10's value. RPBE, without dispersion, has the same sign as r²SCAN+rVV10."}, {"quantity": "energy for the atom to leave with its ligands", "definition": "[the surface with 1 Cl on its Al atom and 1 F fewer] → [the surface without its Al atom and 3 F] + AlF₂Cl", "eV": {"r²SCAN+rVV10": 3.3, "HSE06-D3(BJ)": 3.24, "rev-vdW-DF2": 2.75, "RPBE": 1.66, "ωB97M-V": 3.16}, "agreement": "The 4 methods with dispersion agree on the sign, and span 0.55 eV, or 17% of r²SCAN+rVV10's value. RPBE, without dispersion, has the same sign as r²SCAN+rVV10."}, {"quantity": "energy for the atom to leave as its plain halide", "definition": "[the starting surface] → [the surface without its Al atom and 3 F] + AlF₃", "eV": {"r²SCAN+rVV10": 3.32, "HSE06-D3(BJ)": 3.21, "rev-vdW-DF2": 2.76, "RPBE": 1.75, "ωB97M-V": 3.16}, "agreement": "The 4 methods with dispersion agree on the sign, and span 0.56 eV, or 17% of r²SCAN+rVV10's value. RPBE, without dispersion, has the same sign as r²SCAN+rVV10."}, {"quantity": "energy of the whole removal from this site", "definition": "[the starting surface] + HCl → [the surface without its Al atom and 3 F] + AlF₂Cl + HF", "eV": {"r²SCAN+rVV10": 3.54, "HSE06-D3(BJ)": 3.37, "rev-vdW-DF2": 3.0, "RPBE": 1.95, "ωB97M-V": 3.37}, "agreement": "The 4 methods with dispersion agree on the sign, and span 0.54 eV, or 15% of r²SCAN+rVV10's value. RPBE, without dispersion, has the same sign as r²SCAN+rVV10."}, {"quantity": "dimerisation energy of the product", "definition": "2 AlF₂Cl → (AlF₂Cl)₂", "eV": {"r²SCAN+rVV10": -2.2, "HSE06-D3(BJ)": -2.05, "rev-vdW-DF2": -1.88, "RPBE": -1.54, "ωB97M-V": -2.08}, "agreement": "The 4 methods with dispersion agree on the sign, and span 0.32 eV, or 15% of r²SCAN+rVV10's value. RPBE, without dispersion, has the same sign as r²SCAN+rVV10."}, {"quantity": "energy to take up the last ligand from another reagent", "definition": "[the starting surface] + SiCl₄ → [the surface with 1 Cl on its Al atom and 1 F fewer] + SiFCl₃", "eV": {"r²SCAN+rVV10": -0.31, "HSE06-D3(BJ)": -0.31, "rev-vdW-DF2": -0.23, "RPBE": -0.17, "ωB97M-V": -0.32}, "agreement": "The 4 methods with dispersion agree on the sign, and span 0.09 eV, or 29% of r²SCAN+rVV10's value. RPBE, without dispersion, has the same sign as r²SCAN+rVV10."}, {"quantity": "energy of the whole removal from this site by that reagent", "definition": "[the starting surface] + SiCl₄ → [the surface without its Al atom and 3 F] + AlF₂Cl + SiFCl₃", "eV": {"r²SCAN+rVV10": 2.99, "HSE06-D3(BJ)": 2.93, "rev-vdW-DF2": 2.52, "RPBE": 1.49, "ωB97M-V": 2.85}, "agreement": "The 4 methods with dispersion agree on the sign, and span 0.47 eV, or 16% of r²SCAN+rVV10's value. RPBE, without dispersion, has the same sign as r²SCAN+rVV10."}], "states": {"about": "All of these are r²SCAN+rVV10's, unless a key names another method. An atom's number is its place in the cell, and a bonded neighbour is any atom within about 1.3 times the sum of the covalent radii. A slab's gap and edges are those of the whole thin slab at its k-points, surface states and underside included, so they aren't the material's own. Where a molecule has no bound empty level, its LUMO is a state of its box. The dipole is the whole cell's, and is positive where its positive end is on top. Numbers differ from state to state. Positions are those of the reacting atom, its ligands and their bonded neighbours, or of the atoms around a vacancy, with the vacuum along +z.", "each": [{"state": "the starting surface", "formula": "Al₃₆H₆O₅₃F₈", "bonded_neighbours_Å": {"Al84": "F101 1.64, F100 1.75, O86 1.78, O87 1.80"}, "bonds_that_tie_it_to_the_surface_Å": {"Al84": [1.75, 1.78, 1.8]}, "bader_charges_e": {"Al84": 2.6}, "gap_eV": {"r²SCAN+rVV10": 4.63, "HSE06-D3(BJ)": 5.66}, "band_edges_from_the_vacuum_eV": {"r²SCAN+rVV10": {"highest_filled": -8.27, "lowest_empty": -3.63}, "HSE06-D3(BJ)": {"highest_filled": -9.13, "lowest_empty": -3.47}}, "dipole_e_Å": -1.2, "positions_Å": "Al84 7.92 0.13 15.73; O86 7.71 1.89 15.75; O87 6.61 -0.63 14.77; F100 9.49 0.29 14.96; F101 8.12 -0.68 17.14"}, {"state": "the surface with 1 Cl on its Al atom and 1 F fewer", "formula": "Al₃₆H₆O₅₃ClF₇", "other_starts_relaxed_by_dft_lie_higher_by_eV": [0.11, 0.16, 0.24], "bonded_neighbours_Å": {"Al84": "F100 1.75, O86 1.78, O87 1.80, Cl103 2.08"}, "bonds_that_tie_it_to_the_surface_Å": {"Al84": [1.75, 1.78, 1.8]}, "ligands'_bonds_to_metal_atoms_Å": ["Cl: Cl103–Al84 2.08"], "rise_from_its_starting_place_Å": 0.02, "bader_charges_e": {"Al84": 2.56, "Cl103": -0.82}, "gap_eV": {"r²SCAN+rVV10": 4.63, "HSE06-D3(BJ)": 5.66}, "band_edges_from_the_vacuum_eV": {"r²SCAN+rVV10": {"highest_filled": -8.24, "lowest_empty": -3.6}, "HSE06-D3(BJ)": {"highest_filled": -9.09, "lowest_empty": -3.43}}, "dipole_e_Å": -1.18, "positions_Å": "Al84 7.91 0.13 15.75; O86 7.70 1.90 15.75; O87 6.61 -0.63 14.77; F100 9.47 0.28 14.97; Cl103 8.14 -0.87 17.56"}, {"state": "HCl", "formula": "HCl", "bonded_neighbours_Å": {"H1": "Cl2 1.28"}, "bader_charges_e": {"H1": 0.29, "Cl2": -0.29}}, {"state": "HF", "formula": "HF", "bonded_neighbours_Å": {"H1": "F2 0.92"}, "bader_charges_e": {"H1": 0.72, "F2": -0.72}}, {"state": "the surface without its Al atom and 3 F", "formula": "Al₃₅H₆O₅₃F₅", "other_starts_relaxed_by_dft_lie_higher_by_eV": [0.28, 0.71], "bonded_neighbours_Å": {"O84": "Al82 1.69, Al75 1.70", "Al82": "O74 1.68, O84 1.69, O53 1.78, O85 1.92", "Al72": "O74 1.68, O78 1.76, O70 1.80, O59 1.88", "O85": "Al60 1.76, Al51 1.79, Al82 1.92", "Al63": "O77 1.72, O52 1.79, O66 1.80, O48 1.81", "Al60": "O67 1.76, O85 1.76, O47 1.77, O48 1.79", "Al62": "O80 1.75, O67 1.79, O53 1.79, O69 1.83", "Al51": "O85 1.79, O38 1.80, O64 1.82, O59 1.85"}, "gap_eV": {"r²SCAN+rVV10": 4.07, "HSE06-D3(BJ)": 5.1}, "dipole_e_Å": -1.22, "positions_Å": "Al51 5.98 -0.50 11.75; Al60 8.16 1.92 12.06; Al62 6.11 3.45 13.72; Al63 11.06 1.40 13.57; Al72 7.09 -2.19 13.90; Al82 6.81 0.66 14.44; O84 8.17 1.27 15.23; O85 7.17 0.56 12.56"}, {"state": "AlF₂Cl", "formula": "AlClF₂", "bonded_neighbours_Å": {"Al1": "F2 1.63, F3 1.63, Cl4 2.06"}, "bader_charges_e": {"Al1": 2.55, "F2": -0.87, "F3": -0.87, "Cl4": -0.81}, "homo_lumo_gap_eV": {"r²SCAN+rVV10": 6.95, "HSE06-D3(BJ)": 7.63}, "positions_Å": "Al1 8.05 7.89 8.24; F2 7.26 8.00 6.82; F3 8.28 6.42 8.90; Cl4 8.73 9.58 9.19"}, {"state": "AlF₃", "formula": "AlF₃", "bonded_neighbours_Å": {"Al1": "F4 1.63, F3 1.63, F2 1.63"}, "bader_charges_e": {"Al1": 2.6, "F4": -0.87}}, {"state": "(AlF₂Cl)₂", "formula": "Al₂Cl₂F₄", "bonded_neighbours_Å": {"Al1": "F2 1.63, F3 1.80, F7 1.80, Cl4 2.06", "Al5": "F6 1.63, F7 1.80, F3 1.80, Cl8 2.06"}, "bader_charges_e": {"Al1": 2.58, "Al5": 2.58, "F7": -0.9, "Cl8": -0.81}}, {"state": "SiCl₄", "formula": "SiCl₄", "bonded_neighbours_Å": {"Si1": "Cl3 2.02, Cl2 2.02, Cl5 2.02, Cl4 2.02"}, "bader_charges_e": {"Si1": 3.03, "Cl5": -0.76}}, {"state": "SiFCl₃", "formula": "SiCl₃F", "bonded_neighbours_Å": {"Si1": "F2 1.57, Cl3 2.01, Cl4 2.01, Cl5 2.01"}, "bader_charges_e": {"Si1": 3.14, "F2": -0.86, "Cl5": -0.76}}]}, "run_times": ["r²SCAN+rVV10 relaxation in our DFT code, with the learned potential PET-MAD choosing the steps, 11 runs (99 to 103 atoms): 34 to 123 s each on 16 vCPUs (AMD EPYC, Intel Xeon, Intel Xeon 6975P-C).", "r²SCAN+rVV10 single point in our DFT code, with a search for lower electronic states, 11 runs (99 to 103 atoms): 38 to 66 s each on 16 vCPUs (AMD EPYC, Intel Xeon).", "search for low forms with the learned potential PET-MAD and D3(BJ), 5 runs (99 to 103 atoms): 1,075 to 3,803 s each on 16 vCPUs (AMD EPYC).", "search for low forms with the learned potential PET-MAD and D3(BJ) (103 atoms): 2,153 s on 32 vCPUs (Intel Xeon).", "rev-vdW-DF2 single point in our DFT code, with a search for lower electronic states, 4 runs (99 to 103 atoms): 38 to 75 s each on 16 vCPUs (AMD EPYC, Intel Xeon).", "RPBE single point in our DFT code, with a search for lower electronic states, 4 runs (99 to 103 atoms): 21 to 43 s each on 16 vCPUs (AMD EPYC, Intel Xeon).", "HSE06-D3(BJ) single point in our DFT code, with a search for lower electronic states, 3 runs (99 to 103 atoms): 13 to 14 s each on one H200.", "ωB97M-V single point in our DFT code, with a search for lower electronic states, 3 runs (99 to 103 atoms): 22 to 26 s each on one H200.", "search for a molecule's low forms with the learned potential OrbMol-v2, 7 runs (2 to 7 atoms): 9 to 26 s each on 8 vCPUs (AMD EPYC).", "r²SCAN+rVV10 relaxation of a molecule in our DFT code, with the learned potential OrbMol-v2 choosing the steps, 7 runs (2 to 8 atoms): 12 to 20 s each on 16 vCPUs (AMD EPYC).", "r²SCAN+rVV10 single point of a molecule in our DFT code, with a search for lower electronic states, 7 runs (2 to 8 atoms): 29 to 42 s each on 8 vCPUs (AMD EPYC).", "rev-vdW-DF2 single point of a molecule in our DFT code, with a search for lower electronic states, 7 runs (2 to 8 atoms): 18 to 26 s each on 8 vCPUs (AMD EPYC).", "RPBE single point of a molecule in our DFT code, with a search for lower electronic states, 7 runs (2 to 8 atoms): 9 to 14 s each on 8 vCPUs (AMD EPYC).", "HSE06-D3(BJ) single point of a molecule in our DFT code, with a search for lower electronic states, 6 runs (2 to 5 atoms): 17 to 28 s each on 8 vCPUs (AMD EPYC).", "ωB97M-V single point of a molecule in our DFT code, with a search for lower electronic states, 6 runs (2 to 5 atoms): 59 to 99 s each on 8 vCPUs (AMD EPYC).", "HSE06-D3(BJ) single point in our DFT code, with a search for lower electronic states (99 atoms): 328 s on 16 vCPUs (Intel Xeon).", "ωB97M-V single point in our DFT code, with a search for lower electronic states (99 atoms): 531 s on 16 vCPUs (Intel Xeon).", "HSE06-D3(BJ) single point of a molecule in our DFT code, with a search for lower electronic states (8 atoms): 12 s on one H200.", "ωB97M-V single point of a molecule in our DFT code, with a search for lower electronic states (8 atoms): 16 s on one H200."]}